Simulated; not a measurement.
{"formula": "BiIn2Se4", "space_group": "Imma", "property": "lattice thermal conductivity", "of": {"temperature_K": 300}, "method": {"name": "the phonons' Boltzmann equation with three-phonon, four-phonon and isotope scattering but none by electrons, and wave-like tunnelling between branches, on forces from r²SCAN+rVV10", "program": "The DFT code, phono3py 4.13 and FourPhonon 1.3, with our own scripts for the force constants", "known_error": "In our test on six metals, against the lattice's part in published calculations that have the electrons' scattering, three came within 15% and three were about 2 to 4 times too high, and four carbides and nitrides that we checked for their high values were 4 to 9 times too high."}, "notes": ["The crystal is taken as perfectly ordered, and any mixing of its elements on one kind of site, as in a solid solution, would usually lower the conductivity, and greatly if their masses differ widely.", "The conductivity is a mean over directions, for the perfect lattice as it is at 0 K, whether or not that survives to this temperature.", "The force constants were fitted to the forces in 100 randomly displaced supercells, without the long-range forces of Born charges, which need a gap.", "The strongest bonds set the cubic forces' share, which says little of a loosely held atom.", "The carriers' medians are weighted by the heat that each mode carries, and that of the free path needn't be the product of the other two. These medians follow whichever modes still carry the heat, so more scattering can raise them.", "Branches are counted from the lowest at each wavevector.", "The phonons' mesh has 630 wavevectors, and a listed mode's share of the heat is that of all its equivalent wavevectors together. The modes nearest Γ also stand for the longer waves that the mesh misses, so their shares, and those of the lowest frequencies, depend on the mesh.", "Tunnelling between branches is in the conductivity, and is left out of the shares of the heat and of the medians.", "An element's sites are numbered in the order in which the structure lists them.", "The heat capacity and the diffusivity too are the vibrations' alone.", "The supercells' electrons are smeared by 0.2 eV, which weakens any anomaly that comes from the Fermi surface.", "Wavevectors q are in the reciprocal axes of the conventional cell.", "The vibrations are calculated without spin–orbit coupling, which can shift them with such heavy atoms."], "caution": "Some of these results are doubtful; see the notes after them.", "structure": {"cell": {"a": 8.259, "b": 8.392, "c": 11.779}, "sites": [["Bi", "4a", 0, 0, 0], ["In", "4c", 0.25, 0.25, 0.25], ["In", "4e", 0, 0.25, 0.6334], ["Se", "8h", 0, 0.0226, 0.2491], ["Se", "8i", 0.2488, 0.25, 0.0105]], "relaxed_in": "r²SCAN+rVV10", "starting_structure": "a calculated one from the Alexandria database"}, "values": {"conductivity_W_per_m_K": 0.74, "conductivity_by_axis_W_per_m_K": {"a": 0.75, "b": 0.79, "c": 0.69}, "isotopically_pure_conductivity_W_per_m_K": 0.74, "conductivity_in_100_nm_grains_W_per_m_K": 0.63, "conductivity_by_axis_within_one_100_nm_grain_W_per_m_K": {"a": 0.64, "b": 0.66, "c": 0.58}, "frequency_below_which_heat_is_carried_in_100_nm_grains_cm-1": {"50%": 27, "90%": 106}, "percent_of_heat_by_the_lowest_three_branches_in_100_nm_grains": 56, "lattice_thermal_diffusivity_mm2_per_s": 0.53, "isochoric_heat_capacity_MJ_per_m3_K": 1.39, "heat_carriers": {"median_free_path_nm": 12, "median_speed_km_per_s": 1.3, "median_lifetime_ps": 9.9, "percent_of_heat_capacity_that_carries_half_the_heat": 0.84}, "frequency_below_which_heat_is_carried_cm-1": {"50%": 22, "90%": 98}, "percent_of_heat_by_frequency_cm-1": {"0 to 20": 46, "20 to 40": 25, "40 to 60": 12, "60 to 80": 4, "80 to 100": 3, "100 to 120": 5, "over 120": 4}, "percent_of_heat_by_branch": {"1": 15, "2": 31, "3": 19, "4": 1, "5": 3, "6": 4, "7 to 42": 27}, "modes_that_carry_the_most_heat": [{"branch": 3, "at": "q = (1/9, 0, 0)", "equivalent_wavevectors": 2, "frequency_cm-1": 15, "speed_km_per_s": 3.2, "lifetime_ps": 42, "percent_of_heat": 4.0}, {"branch": 2, "at": "q = (0, 1/7, 0)", "equivalent_wavevectors": 2, "frequency_cm-1": 8, "speed_km_per_s": 1.4, "lifetime_ps": 130, "percent_of_heat": 3.5}, {"branch": 3, "at": "q = (1/9, 1/7, 0)", "equivalent_wavevectors": 4, "frequency_cm-1": 23, "speed_km_per_s": 3.0, "lifetime_ps": 17, "percent_of_heat": 3.0}, {"branch": 3, "at": "q = (0, 0, 1/5)", "equivalent_wavevectors": 2, "frequency_cm-1": 18, "speed_km_per_s": 3.1, "lifetime_ps": 24, "percent_of_heat": 2.9}, {"branch": 3, "at": "q = (0, 1/7, 0)", "equivalent_wavevectors": 2, "frequency_cm-1": 19, "speed_km_per_s": 3.2, "lifetime_ps": 22, "percent_of_heat": 2.9}, {"branch": 2, "at": "q = (0, 0, 1/5)", "equivalent_wavevectors": 2, "frequency_cm-1": 8, "speed_km_per_s": 1.4, "lifetime_ps": 100, "percent_of_heat": 2.5}, {"branch": 2, "at": "q = (1/9, 0, 1/5)", "equivalent_wavevectors": 4, "frequency_cm-1": 9, "speed_km_per_s": 1.3, "lifetime_ps": 64, "percent_of_heat": 2.1}, {"branch": 3, "at": "q = (0, 1/7, 1/5)", "equivalent_wavevectors": 4, "frequency_cm-1": 27, "speed_km_per_s": 3.0, "lifetime_ps": 10.0, "percent_of_heat": 1.9}], "heat_capacity_weighted_anharmonic_linewidth_percent_of_frequency": 6.7, "cubic_forces_at_classical_thermal_displacements_percent_of_harmonic": 26, "four_phonon_percent_of_heat_carrying_phonons_scattering": 10, "tunnelling_percent_of_conductivity": 31}, "ground_state": {"method": "r²SCAN+rVV10", "program": "dft", "energy_above_hull_meV_per_atom": 87, "magnetic_order": "none"}, "notes_on_the_results": {"notes": ["In r²SCAN+rVV10 the crystal has no gap, or one of under 0.1 eV. Heat that electrons carry, which is most of a good metal's, is left out, and so is their scattering of phonons. In our test, InAs, InSb and black phosphorus, whose calculated gaps are under 0.1 eV, came within 13% of their measured conductivities. Cu, TiC and θ-TaN came within 15% of the lattice's part in published calculations that have that scattering, but W was 4 times as high. Al was about 2 to 3.5 times as high as published even without it. TiN, HfN, TaC and NbC, which were checked for their high values, were 4 to 9 times as high as published lattice parts.", "The conductivity would be 8% higher without four-phonon scattering, and 1% lower in the relaxation-time approximation.", "Our own correction for the longest sound waves, which phono3py's mesh samples poorly, gives 10% of the conductivity.", "The grains' walls are taken to scatter every phonon. The conductivity in grains includes 0.23 W/(m K) of tunnelling, which was calculated again with the walls' scattering added to the modes' widths. The values by axis within one grain include tunnelling.", "Tunnelling isn't calculated again for the mean values without four-phonon scattering and with one isotope of each element, but is held at 0.23 W/(m K).", "By the fitted force constants, the lowest optical mode at Γ is 30 cm⁻¹, with 50% of its kinetic energy on In (50% on In1), 29% on Se (18% on Se2 and 10% on Se1) and 21% on Bi; and the lowest mode of the waves that double the cell, at the zone-boundary point q = (0, 0, 1), is 13 cm⁻¹, moving the atoms mostly along a, with 57% of its kinetic energy on In (46% on In1 and 10% on In2) and 43% on Se (35% on Se1). Under 40 cm⁻¹ the fit can be off by tens of cm⁻¹, and can hide a weak instability. A mode can be low because its atoms are heavy, so these shares needn't show which atom is held most loosely. But a separate calculation by frozen waves gave 1 cm⁻¹ for the lowest mode of the waves that double the cell. So at least one of the two calculations is off there, and the conductivity may be too.", "At 300 K its phonons are strongly damped. Heat then also shifts their frequencies, which is left out, and can change the value by a third or more.", "In its harmonic spectrum, by frozen waves, a mode at Γ or on the zone's boundary is too soft, beside the calculation's noise, to be sure of its frequency or that it's real.", "The remaining notes are on the crystal's structure and ground state.", "The crystal lies 87 meV per atom above another structure of this formula, one built by analogy with a form of BiGa₂Se₄, in space group P4/nnc."]}, "run_times": {"this_property": ["Drawing of randomly displaced supercells: 1 s on 4 vCPUs (AMD EPYC).", "r²SCAN+rVV10 single point, 104 runs: from 25 s (42 atoms, 18 k-points) to 1.8 min (70 atoms, 12 k-points) on 16 vCPUs, summing to 85 min.", "phono3py and FourPhonon, phonon Boltzmann transport with three-phonon scattering and randomly sampled four-phonon processes, after a fit of force constants to given forces (14 atoms, 630 three-phonon q-points): 5.0 min on 16 vCPUs (AMD EPYC).", "Together these used 24 vCPU-hours."]}}